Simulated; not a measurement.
{"material": "amorphous Mg₀.₇La₀.₃O₁.₁₅ on GaN", "family": "amorphous insulators on GaN and silicon carbide", "design": {"channel": "GaN", "host": "Mg", "guest": "La", "share": 0.3, "nitrogen": 0}, "what": "one cell of amorphous Mg₀.₇La₀.₃O₁.₁₅", "formula": "La16Mg37O61", "method": "Quenched from the melt with the learned potential PET-MAD, which also gave the vibrations, and relaxed with its cell in r²SCAN (our DFT code). The gap with vibrations is from one snapshot, so its difference from the gap at rest is noisy. A gap is at Γ. It passes over one filled level for every 20 anions, and up to as many empty ones that are spread over fewer than ten atoms. The optical permittivity is from r²SCAN in VASP.", "check_against_measurements": {"summary": "Barriers for holes were compared with 18 photoemission values from three groups, mostly of simple oxides on GaN. A change of insulator within one group's values was 0.63 eV off, against 1.03 eV for predicting no change, but among the metal oxides alone it was hardly better than predicting no change. Barriers for electrons failed the same check (1.6 eV off, no better than no change), and oxynitrides, the interface's own dipole and the other properties are unchecked.", "properties": {"barrier for holes": {"bar": "missed, with an error in a change of 0.63 eV, where 0.5 was allowed and predicting no change gives 1.03", "least_change_taken_as_resolved": "0.65 eV"}}, "failed": {"barrier for electrons": "an error in a change of 1.63 eV, against a bar of 0.50 and 1.60 for predicting no change"}}, "known_limit": "Against 12 measured cases on GaN and SiC, ten of this method's conduction edges were within about 0.8 eV, as often high as low. MgO's was about 3 eV too low, and that of an oxide of Al and Ti 1.5 eV too high. So a change in the barrier for electrons between insulators was no better than predicting none.", "caveats": ["By our own rule, a cell is partly crystallised if its cations' strongest Bragg peak is over half a perfect crystal's. Glassy ones have 0.15 to 0.4 of it, and some lie between.", "The hybrid's gaps of these glasses can miss those of real films by about 2 eV either way. Silica's is 9.9 eV against a measured 8.9 (Afanas'ev and Stesmans, 2000), and MgO's barriers on GaN are 2.3 eV for holes and 0.1 for electrons, against a measured 1.2 and 2.8 (Supardan and colleagues, 2019)."], "quench_ps": 14.1, "partly_crystallised": false, "density_g_cm3": 4.252, "optical_permittivity_zz": 3.378, "gap_ev": {"r2scan": 3.494, "hse06": 4.45, "dielectric_dependent_pbe0": 5.585, "dielectric_dependent_pbe0_with_vibrations": 5.398}, "cations": {"La": {"anions_around": 6.125, "median_bond_angstrom": 2.448}, "Mg": {"anions_around": 4.432, "median_bond_angstrom": 2.011}}, "largest_force_left_ev_angstrom": 0.033, "structure_from_learned_potential": {"lattice_angstrom": [[11.672, 0.0, 0.0], [0.0, 11.672, 0.0], [0.0, 0.0, 11.672]], "sites_fractional": [["O", 0.4177, 0.7538, 0.2325], ["La", 0.2433, 0.6599, 0.7863], ["O", 0.3609, 0.1318, 0.9501], ["O", 0.8908, 0.6184, 0.3135], ["Mg", 0.7048, 0.0994, 0.9252], ["O", 0.2996, 0.0257, 0.1896], ["Mg", 0.0902, 0.0877, 0.7109], ["Mg", 0.1107, 0.3896, 0.6407], ["Mg", 0.5903, 0.4129, 0.4876], ["Mg", 0.8514, 0.653, 0.1555], ["O", 0.1635, 0.8096, 0.9168], ["Mg", 0.6648, 0.668, 0.5524], ["O", 0.5975, 0.5261, 0.6226], ["Mg", 0.8936, 0.2657, 0.6685], ["O", 0.8549, 0.1291, 0.0273], ["Mg", 0.9992, 0.4347, 0.1136], ["La", 0.1277, 0.6726, 0.0637], ["Mg", 0.8475, 0.7472, 0.4232], ["O", 0.6358, 0.2519, 0.5237], ["Mg", 0.8559, 0.5006, 0.5471], ["O", 0.4907, 0.9668, 0.5969], ["O", 0.3505, 0.3057, 0.2559], ["Mg", 0.0641, 0.845, 0.7877], ["O", 0.5349, 0.0157, 0.2525], ["O", 0.049, 0.2489, 0.7417], ["Mg", 0.6431, 0.9307, 0.6712], ["O", 0.8682, 0.8185, 0.1564], ["O", 0.4184, 0.8806, 0.0141], ["Mg", 0.4448, 0.3902, 0.6862], ["O", 0.5761, 0.311, 0.7607], ["Mg", 0.0589, 0.1711, 0.4781], ["Mg", 0.1212, 0.8918, 0.5392], ["O", 0.0289, 0.5165, 0.5574], ["O", 0.4021, 0.3676, 0.9958], ["O", 0.4041, 0.5369, 0.7674], ["O", 0.7637, 0.7197, 0.9249], ["O", 0.2409, 0.0388, 0.6725], ["La", 0.7597, 0.3379, 0.0618], ["Mg", 0.4251, 0.9154, 0.1815], ["O", 0.8392, 0.4192, 0.6906], ["Mg", 0.3793, 0.8445, 0.5632], ["Mg", 0.8003, 0.7426, 0.7483], ["Mg", 0.5261, 0.696, 0.3502], ["O", 0.5333, 0.6457, 0.9794], ["La", 0.0726, 0.5652, 0.3632], ["La", 0.3503, 0.4849, 0.1977], ["Mg", 0.4346, 0.519, 0.9301], ["O", 0.179, 0.2815, 0.5245], ["O", 0.9078, 0.3315, 0.2081], ["Mg", 0.7138, 0.5507, 0.3139], ["O", 0.3591, 0.1409, 0.4512], ["La", 0.2199, 0.312, 0.8946], ["O", 0.6827, 0.7109, 0.3892], ["O", 0.3904, 0.7919, 0.7357], ["Mg", 0.4865, 0.2458, 0.885], ["La", 0.0232, 0.8844, 0.287], ["O", 0.7246, 0.5386, 0.1456], ["O", 0.9577, 0.5826, 0.0456], ["O", 0.751, 0.44, 0.431], ["La", 0.6005, 0.8296, 0.9039], ["La", 0.3955, 0.9942, 0.7845], ["O", 0.6047, 0.2112, 0.0123], ["La", 0.5573, 0.0902, 0.4506], ["Mg", 0.7806, 0.2776, 0.4123], ["O", 0.6971, 0.9532, 0.0204], ["O", 0.8485, 0.9138, 0.3789], ["O", 0.1484, 0.7356, 0.241], ["O", 0.5266, 0.5253, 0.3453], ["Mg", 0.4135, 0.7222, 0.0621], ["O", 0.9056, 0.2237, 0.5065], ["Mg", 0.6819, 0.4356, 0.746], ["O", 0.5852, 0.054, 0.8004], ["Mg", 0.2821, 0.7467, 0.3404], ["La", 0.2102, 0.9929, 0.0093], ["O", 0.0421, 0.9684, 0.1054], ["Mg", 0.0073, 0.6829, 0.6097], ["Mg", 0.8494, 0.0555, 0.4706], ["O", 0.9659, 0.7077, 0.7798], ["O", 0.2769, 0.5772, 0.3685], ["Mg", 0.8655, 0.0204, 0.7089], ["O", 0.2623, 0.8862, 0.4367], ["La", 0.9341, 0.5101, 0.8488], ["La", 0.7266, 0.9675, 0.2238], ["O", 0.3063, 0.6052, 0.0091], ["La", 0.4401, 0.1772, 0.131], ["O", 0.0035, 0.0228, 0.5787], ["La", 0.0055, 0.167, 0.1623], ["O", 0.8321, 0.67, 0.5826], ["O", 0.7798, 0.9056, 0.788], ["O", 0.1463, 0.4851, 0.1733], ["O", 0.1144, 0.1735, 0.9921], ["Mg", 0.2607, 0.0406, 0.355], ["O", 0.4513, 0.7009, 0.5096], ["O", 0.4144, 0.3912, 0.5216], ["Mg", 0.6861, 0.591, 0.9942], ["O", 0.0268, 0.7629, 0.4577], ["O", 0.7536, 0.1287, 0.3343], ["O", 0.0932, 0.0824, 0.3403], ["O", 0.6325, 0.7584, 0.6959], ["Mg", 0.4045, 0.5454, 0.4668], ["O", 0.7327, 0.4629, 0.9045], ["O", 0.0065, 0.9996, 0.8247], ["La", 0.8859, 0.8978, 0.9754], ["O", 0.1474, 0.7795, 0.6587], ["O", 0.9563, 0.3502, 0.9721], ["Mg", 0.4941, 0.6586, 0.6862], ["O", 0.3446, 0.2624, 0.7469], ["Mg", 0.2955, 0.1834, 0.606], ["O", 0.8137, 0.1694, 0.7834], ["Mg", 0.9576, 0.1903, 0.8956], ["O", 0.1403, 0.476, 0.7908], ["Mg", 0.3173, 0.3001, 0.4194], ["Mg", 0.6605, 0.1795, 0.689], ["O", 0.7332, 0.0419, 0.5898]]}, "structure_after_r2scan": {"lattice_angstrom": [[11.962, 0.108, -0.16], [0.108, 11.55, -0.227], [-0.16, -0.227, 11.589]], "sites_fractional": [["O", 0.412, 0.7482, 0.2326], ["La", 0.2513, 0.6614, 0.7849], ["O", 0.3612, 0.1305, 0.9514], ["O", 0.8892, 0.6129, 0.3171], ["Mg", 0.7053, 0.0945, 0.9336], ["O", 0.2975, 0.0226, 0.1935], ["Mg", 0.0868, 0.084, 0.7101], ["Mg", 0.1086, 0.3915, 0.6407], ["Mg", 0.5886, 0.4185, 0.4827], ["Mg", 0.8568, 0.6492, 0.1566], ["O", 0.168, 0.8085, 0.919], ["Mg", 0.6652, 0.6746, 0.5504], ["O", 0.603, 0.5341, 0.6179], ["Mg", 0.8956, 0.2686, 0.6695], ["O", 0.8593, 0.1268, 0.0218], ["Mg", 0.0087, 0.4306, 0.1024], ["La", 0.1329, 0.6687, 0.0606], ["Mg", 0.848, 0.7464, 0.4251], ["O", 0.6358, 0.2581, 0.5297], ["Mg", 0.8553, 0.5012, 0.5405], ["O", 0.4903, 0.9719, 0.5972], ["O", 0.3584, 0.3, 0.2549], ["Mg", 0.0632, 0.8446, 0.794], ["O", 0.5304, 0.0119, 0.2607], ["O", 0.0523, 0.2495, 0.7352], ["Mg", 0.6402, 0.9395, 0.6774], ["O", 0.8693, 0.8168, 0.16], ["O", 0.4233, 0.8812, 0.0199], ["Mg", 0.4432, 0.3827, 0.6836], ["O", 0.5763, 0.3188, 0.7651], ["Mg", 0.0533, 0.1713, 0.4802], ["Mg", 0.1242, 0.8879, 0.545], ["O", 0.0247, 0.5163, 0.5558], ["O", 0.4047, 0.3691, 0.9929], ["O", 0.409, 0.5381, 0.7595], ["O", 0.7602, 0.7201, 0.9227], ["O", 0.2342, 0.0342, 0.6688], ["La", 0.7689, 0.3397, 0.0539], ["Mg", 0.4204, 0.912, 0.1899], ["O", 0.8371, 0.4242, 0.6841], ["Mg", 0.382, 0.8488, 0.5615], ["Mg", 0.7953, 0.749, 0.7504], ["Mg", 0.524, 0.6911, 0.3481], ["O", 0.5353, 0.6454, 0.9762], ["La", 0.0735, 0.5646, 0.3632], ["La", 0.3507, 0.4792, 0.192], ["Mg", 0.4386, 0.5165, 0.9239], ["O", 0.1763, 0.283, 0.5208], ["O", 0.9208, 0.3358, 0.1989], ["Mg", 0.7208, 0.551, 0.3097], ["O", 0.3553, 0.1388, 0.453], ["La", 0.2244, 0.31, 0.8946], ["O", 0.6799, 0.7143, 0.3842], ["O", 0.3918, 0.7967, 0.7336], ["Mg", 0.4954, 0.2466, 0.8873], ["La", 0.0204, 0.8839, 0.2917], ["O", 0.7293, 0.5404, 0.1413], ["O", 0.963, 0.5838, 0.0468], ["O", 0.7458, 0.4383, 0.4254], ["La", 0.5973, 0.8314, 0.9075], ["La", 0.3951, 0.0041, 0.7825], ["O", 0.6093, 0.2149, 0.0193], ["La", 0.5511, 0.0946, 0.4558], ["Mg", 0.7694, 0.2722, 0.422], ["O", 0.6965, 0.9531, 0.0307], ["O", 0.8496, 0.9103, 0.3835], ["O", 0.1448, 0.732, 0.2434], ["O", 0.5205, 0.5207, 0.341], ["Mg", 0.4157, 0.7207, 0.0595], ["O", 0.9022, 0.2236, 0.5057], ["Mg", 0.682, 0.4398, 0.7393], ["O", 0.5828, 0.0652, 0.8062], ["Mg", 0.281, 0.742, 0.3403], ["La", 0.2118, 0.9922, 0.0134], ["O", 0.0452, 0.9614, 0.1051], ["Mg", 0.0023, 0.6848, 0.6127], ["Mg", 0.8451, 0.0547, 0.4757], ["O", 0.9576, 0.718, 0.7849], ["O", 0.2723, 0.5731, 0.3704], ["Mg", 0.8627, 0.021, 0.7133], ["O", 0.2583, 0.8836, 0.4393], ["La", 0.9309, 0.514, 0.8463], ["La", 0.7187, 0.9504, 0.2358], ["O", 0.311, 0.6042, 0.0036], ["La", 0.4487, 0.1698, 0.1316], ["O", 0.0007, 0.0203, 0.5759], ["La", 0.0093, 0.1644, 0.1623], ["O", 0.8295, 0.6747, 0.5816], ["O", 0.7748, 0.9167, 0.7974], ["O", 0.1545, 0.4779, 0.1602], ["O", 0.1181, 0.1759, 0.9934], ["Mg", 0.2562, 0.0379, 0.3574], ["O", 0.4517, 0.7031, 0.5052], ["O", 0.4167, 0.3918, 0.5184], ["Mg", 0.6868, 0.5926, 0.9906], ["O", 0.0262, 0.7588, 0.4595], ["O", 0.7433, 0.1219, 0.3399], ["O", 0.0921, 0.0817, 0.3408], ["O", 0.6304, 0.767, 0.6963], ["Mg", 0.403, 0.5452, 0.464], ["O", 0.74, 0.4641, 0.8993], ["O", 0.005, 0.003, 0.8246], ["La", 0.8842, 0.8963, 0.9797], ["O", 0.1414, 0.7755, 0.6642], ["O", 0.9552, 0.3517, 0.9598], ["Mg", 0.4967, 0.6613, 0.682], ["O", 0.3483, 0.2551, 0.7444], ["Mg", 0.286, 0.1787, 0.6029], ["O", 0.8177, 0.1773, 0.7812], ["Mg", 0.9605, 0.1866, 0.8947], ["O", 0.1432, 0.4795, 0.7941], ["Mg", 0.316, 0.2992, 0.4182], ["Mg", 0.6653, 0.1862, 0.6947], ["O", 0.7307, 0.0417, 0.5932]]}, "run_times": ["r²SCAN and HSE06 on the channel's crystal in our DFT code (4 atoms): 11 s on 16 vCPUs (Intel Xeon).", "melt, quench and vibrations of the glass with PET-MAD, 6 runs (114 atoms): 1,351 to 1,488 s each on 4 vCPUs (Intel Xeon).", "r²SCAN relaxation of the glass in our DFT code, 6 runs (114 atoms): 117 to 315 s each on 16 vCPUs (AMD EPYC, Intel Xeon).", "levels of the glass in our DFT code, once with HSE06 and twice with dielectric-dependent PBE0, 6 runs (114 atoms): 293 to 577 s each on 16 vCPUs (AMD EPYC, Intel Xeon).", "melt and quench of the insulator on the channel with PET-MAD, 10 runs (293 atoms): 881 to 1,518 s each on 16 vCPUs (AMD EPYC, Intel Xeon).", "r²SCAN relaxation of the stack in our DFT code, 10 runs (383 atoms): 364 to 994 s each on 16 vCPUs (AMD EPYC, Intel Xeon)."]}